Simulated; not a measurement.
{"material": "amorphous As₃₀Sb₂₀Se₂₆.₅Te₂₃.₅", "family": "chalcogenide glasses", "design": {"Ge": 0, "As": 30, "Sb": 20, "Si": 0, "Ga": 0, "chalcogens": {"Se": 53, "Te": 47}}, "nominal_atomic_percent": {"As": 30, "Sb": 20, "Se": 26.5, "Te": 23.5}, "method": "One small cell of this glass, which a learned potential quenched from the melt. r²SCAN-D3 in the DFT code relaxed the atoms without spin, in a cell whose volume the potential had set, and HSE06 was run on the result. A gap lies between a cell's highest filled and lowest empty levels at Γ. The gap without tail states leaves about four orbitals per hundred atoms out of each band. The formation energy is from the elements' crystals, with no correction. The quench is many orders of magnitude faster than any real melt's, and the glass has no hydrogen or pores, so a deposited film may be denser or lighter. This composition may crystallise or unmix when it is really melted. In tests r²SCAN-D3 lowered the potential's resting cells by 20 to 75 meV/atom, so the potential's structures are approximate. No glass with Sb and without Ge was compared with measurements. In such selenides this potential has given Sb four Se at 2.72 Å, where measured Ge–Ga–Sb–Se glasses have three at 2.58 Å, so this network may be its artefact.", "check_against_measurements": "None of these values has been checked against measurements.", "atoms_in_the_cell": {"As": 24, "Sb": 16, "Se": 21, "Te": 19}, "shows_crystalline_order": false, "formation_energy_ev_per_atom": -0.001, "r2scan_gap_ev": 0.624, "r2scan_gap_without_tail_states_ev": 1.188, "hse06_gap_ev": 0.898, "hse06_gap_without_tail_states_ev": 1.536, "relaxation": {"converged": true, "steps": 19, "energy_change_ev": -2.862, "largest_force_left_ev_per_angstrom": 0.028}, "structure_from_the_learned_potential": {"cubic_cell_side_angstrom": 13.592, "positions_angstrom": {"As": [[8.303, 7.427, 9.09], [11.289, 0.965, 3.184], [1.549, 0.626, 7.92], [4.286, 4.315, 10.861], [12.097, 5.01, 11.253], [11.093, 1.305, 9.433], [13.366, 13.308, 6.437], [0.488, 3.138, 2.873], [0.365, 9.06, 4.996], [11.632, 3.354, 2.927], [8.781, 3.521, 4.721], [1.968, 2.61, 6.46], [2.284, 11.103, 3.469], [1.717, 7.144, 4.223], [8.279, 2.983, 2.297], [3.223, 8.809, 3.067], [8.338, 1.211, 8.791], [0.911, 11.737, 9.765], [10.355, 3.637, 10.118], [6.854, 7.131, 11.164], [0.976, 4.832, 10.776], [8.803, 0.709, 3.092], [11.781, 3.949, 0.019], [10.096, 7.035, 12.335]], "Sb": [[10.682, 10.247, 6.129], [4.216, 12.5, 2.143], [5.033, 5.136, 3.349], [7.324, 4.136, 8.202], [11.932, 0.211, 0.654], [0.582, 6.307, 8.505], [2.637, 9.791, 13.107], [6.956, 10.796, 7.046], [4.298, 0.824, 10.075], [5.57, 10.832, 10.768], [1.915, 5.338, 0.799], [7.528, 10.962, 2.862], [11.705, 9.521, 9.973], [11.897, 8.691, 0.011], [0.203, 1.811, 9.927], [3.669, 8.574, 7.472]], "Se": [[4.249, 6.414, 1.164], [2.876, 6.063, 7.401], [12.266, 11.781, 8.82], [10.549, 2.004, 12.914], [3.569, 12.003, 12.048], [0.642, 9.584, 10.871], [0.362, 6.857, 2.286], [6.52, 6.652, 7.703], [6.637, 3.264, 5.76], [1.446, 9.888, 6.989], [4.547, 11.509, 8.488], [0.475, 13.376, 11.523], [8.951, 5.928, 4.602], [8.223, 9.888, 9.2], [8.449, 9.134, 5.485], [5.821, 12.495, 4.163], [8.008, 8.216, 12.959], [1.261, 6.702, 12.287], [3.72, 2.356, 12.117], [9.983, 5.495, 0.557], [4.585, 3.166, 8.719]], "Te": [[5.688, 2.691, 2.06], [7.062, 0.328, 10.883], [0.75, 11.048, 1.331], [8.393, 12.875, 0.934], [1.204, 1.04, 4.441], [12.0, 7.686, 6.081], [10.278, 8.814, 2.293], [5.021, 8.55, 4.927], [10.74, 10.86, 12.241], [4.377, 8.161, 10.827], [6.857, 4.525, 11.62], [10.205, 4.983, 7.872], [0.779, 1.702, 0.667], [13.343, 3.999, 6.997], [11.394, 1.48, 6.772], [8.728, 13.071, 6.808], [7.371, 6.574, 2.696], [5.409, 10.161, 1.074], [11.38, 11.059, 3.474]]}}, "structure_relaxed_by_dft": {"cubic_cell_side_angstrom": 13.592, "positions_angstrom": {"As": [[8.412, 8.009, 9.005], [11.327, 1.13, 3.074], [1.572, 0.478, 7.798], [4.408, 4.33, 11.034], [12.085, 5.023, 10.79], [11.27, 1.084, 9.232], [13.419, 13.215, 6.227], [0.451, 3.253, 2.919], [0.334, 9.079, 5.116], [11.693, 3.517, 2.951], [8.662, 3.521, 4.666], [1.987, 2.661, 6.662], [2.433, 10.983, 3.763], [1.527, 7.079, 4.279], [8.076, 2.942, 2.292], [3.136, 8.651, 3.218], [8.032, 1.37, 8.844], [1.117, 11.582, 9.872], [10.468, 3.378, 9.921], [7.168, 7.039, 11.018], [0.977, 4.779, 10.625], [8.871, 0.715, 3.045], [12.165, 4.021, 13.13], [10.264, 7.098, 12.281]], "Sb": [[10.682, 10.593, 5.97], [4.321, 12.185, 2.237], [4.849, 5.0, 3.32], [7.11, 3.998, 8.217], [12.018, 0.251, 0.633], [0.898, 6.352, 8.413], [2.869, 9.299, 0.062], [6.532, 11.081, 7.211], [3.834, 0.915, 10.804], [5.616, 10.972, 11.15], [1.658, 5.209, 0.839], [7.994, 10.888, 2.821], [11.735, 9.555, 9.776], [11.94, 8.945, 13.416], [0.244, 1.593, 9.821], [4.125, 8.435, 7.472]], "Se": [[4.083, 6.128, 0.984], [3.316, 5.95, 7.612], [12.518, 11.759, 8.626], [10.833, 2.028, 12.733], [3.161, 11.372, 12.043], [0.561, 9.411, 10.804], [0.233, 6.938, 2.237], [6.815, 7.221, 7.499], [6.463, 3.475, 5.656], [1.676, 9.593, 7.027], [4.602, 11.957, 8.975], [0.444, 13.227, 11.542], [8.832, 5.9, 4.307], [8.121, 10.455, 9.228], [8.391, 9.695, 5.421], [6.193, 12.347, 4.047], [8.15, 8.092, 12.926], [1.058, 6.571, 12.276], [3.395, 2.823, 12.587], [10.513, 5.496, 0.502], [4.116, 2.877, 9.103]], "Te": [[5.518, 2.391, 2.392], [6.782, 1.042, 11.24], [1.126, 11.11, 1.501], [8.399, 13.034, 0.81], [1.331, 1.239, 4.496], [11.73, 7.997, 6.109], [10.523, 8.605, 2.274], [5.14, 8.322, 4.797], [10.624, 10.96, 11.989], [4.864, 8.195, 10.933], [7.01, 3.875, 11.609], [9.808, 4.838, 7.862], [0.947, 1.425, 1.001], [13.415, 4.146, 6.97], [11.346, 1.175, 6.587], [7.005, 0.283, 6.763], [7.235, 6.185, 2.362], [5.47, 9.867, 1.086], [11.077, 11.174, 3.107]]}}, "run_times": ["a learned potential's quench at 0.5 K/ps in LAMMPS, 4 melts to a run, 4 runs (400 atoms): 5,860 to 7,628 s each on 4 vCPUs (AMD EPYC).", "a learned potential's quench of 6 small cells in LAMMPS (80 atoms): 245 s on 4 vCPUs (AMD EPYC).", "r²SCAN-D3 relaxation, 6 runs (79 to 81 atoms): 194 to 709 s each on 16 vCPUs (AMD EPYC, Intel Xeon).", "r²SCAN-D3 single point, 6 runs (79 to 81 atoms): 14 to 29 s each on 16 vCPUs (AMD EPYC, Intel Xeon).", "HSE06 single point, 6 runs (79 to 81 atoms): 28 to 95 s each on 16 vCPUs (AMD EPYC, Intel Xeon)."]}